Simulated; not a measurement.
{"property": "XPS core-level shifts at a defect", "host": "bixbyite In₂O₃", "formula": "In2O3", "space_group": "Ia-3", "defect": "P on a site of In", "symbol": "P_In(+2)", "charge": 2, "series": ["Core-level shifts of the host's atoms around a guest on a site of In in bixbyite In₂O₃"], "method": "Every value is calculated by DFT, and not measured, in the plane-wave PAW program VASP 6.6.1. The cell has 160 sites, on a lattice from r²SCAN in our DFT code, with one mean-value k-point, a cutoff of 410 eV and the PAW files In_d, O and P_GW. The start is the lowest state of this charge in an earlier search of many sites, shapes and spins, in r²SCAN and HSE06. Its relaxation is in the meta-GGA r²SCAN, as a closed shell. That state's bonds, charges and core levels are used to choose at most three atoms, within 5.5 Å of the defect. On that structure, r²SCAN, the screened hybrid HSE06 and the GGA PBEsol give each one's binding energy as the difference of two total energies (ΔSCF), without and with a whole core hole. Its electron leaves the cell, the valence electrons relax, and the atoms and the other core electrons are held. The hole has no spin, and there is no spin–orbit coupling. Such an energy holds a constant of the PAW file, so only its shift is given, from a reference in the same supercell. Our own code aligns each cell with the perfect one by its far atoms' core levels, and takes out the potential of a charged defect's images, as Kumagai and Oba's point charges (Phys. Rev. B 89, 195205) in the crystal's calculated static permittivity. Bader charges are from critic2, with the smooth valence density summed in the whole density's basins, so they can differ from all-electron ones. The warm-ups start from neutral atoms' density, which in a charged cell draws a harmless warning from VASP's mixer (BRMIX).", "definitions": "A positive shift is to a higher binding energy. It's that between two peaks of one sample, with one Fermi level, in the limit of few defects. A defect that moves the Fermi level also moves all the peaks together, which isn't counted. A charged defect's own potential is counted, with no screening by free carriers or by a nearby defect of the other sign. The initial-state part is from the Kohn–Sham core level in the ground state, and the screening part is the rest, which is negative where the electrons screen the hole better than at the reference. The final state is the one that an SCF with a closed shell reached, and there are no satellites, widths or intensities. Few atoms lie beside a dilute defect, so a shift doesn't show that its peak could be seen. A small v is a vacancy.", "lab_check": "This method missed its lab check, whose mark was a mean miss of 25%. On 36 shifts of a host's atom with one or two known bonds changed, r²SCAN's mean miss was 0.63 eV, or 56% of the measured shifts' mean size (59% in HSE06 and 52% in PBEsol). Of the 34 that were measured at 0.3 eV or more, it gave 33 the right sign and 1 almost no shift, but it gave the smaller shift of Si–H in silicon the wrong sign. All are lines of O, C, Si, Ge or As, so no metal's line was checked, and none was measured at a lone defect in a bulk crystal. They are of the same bond at a surface, at an interface or in a film, where its strain, screening and charge differ. Our shift was too large in 13 of the 14 where our defect was charged (mostly O–H), and too small in 15 of the 22 where it was neutral. On 6 shifts between two forms of a guest, mostly in heavily doped or implanted samples, r²SCAN's mean miss was 2.55 eV (89%), with every sign right. Most of that miss is from two shifts in SiO₂ between forms of opposite charge, which it made about 2.5 times too large.", "known_error": "In our tests in r²SCAN, a cell about twice as large moved 35 shifts at 16 charged defects by a mean 0.02 eV (1.5% of their mean size) and at most 0.08, and 12 shifts at 6 neutral ones by a mean 0.04 eV (6%) and at most 0.15, at a deep defect in silicon. A cutoff of 600 eV with harder PAW files for the light elements moved 20 shifts by a mean 0.01 eV (0.7%). Like atoms' core levels in the perfect cells differ by up to 0.04 eV, and mostly by under 0.01, so a shift of under 0.1 eV means little. Searching 47 defects again, with three times the random moves, found a state that was over 0.1 eV lower at 5 of their 154 stable charges (3%), all in oxides.", "notes": ["P's own line isn't given, as this defect is the reference for P's other forms in this crystal."], "lines": [{"line": "O 1s", "atom": "O2", "which": "the O whose bonds the defect changes most, or one of several such, which is on or near a site of its own, 1.6 Å from the nearest part of the defect", "neighbours_in_r²SCAN": "1 P at 1.56 Å", "Bader_charge_in_r²SCAN_e": -1.5, "against": "the line of O in the perfect crystal", "shift_eV": {"r²SCAN": 1.86, "HSE06": 1.86, "PBEsol": 1.65}, "agreement_between_methods": "The three methods agree on the sign. They span 0.21 eV, or 12% of their mean size.", "parts_in_r²SCAN_eV": {"initial_state": 1.16, "screening": 0.7}, "alignment_and_images_included_in_r²SCAN_eV": 0.51, "reference_sites_in_r²SCAN": [{"neighbours": "4 In at 2.13 to 2.23 Å", "Bader_charge_e": -1.29}]}, {"line": "In 3d", "atom": "In17", "which": "the In whose bonds the defect changes most, or one of several such, which is on or near a site of its own, 3.8 Å from the nearest part of the defect", "neighbours_in_r²SCAN": "6 O at 2.08 to 2.60 Å", "Bader_charge_in_r²SCAN_e": 1.91, "against": "the line of In on the same kind of site in the perfect crystal", "shift_eV": {"r²SCAN": 0.98, "HSE06": 1.0, "PBEsol": 0.92}, "shift_from_the_mean_line_of_all_its_sites_eV": {"r²SCAN": 0.99, "HSE06": 1.02, "PBEsol": 0.93}, "agreement_between_methods": "The three methods agree on the sign. They span 0.08 eV, or 8% of their mean size.", "parts_in_r²SCAN_eV": {"initial_state": 1.0, "screening": -0.02}, "alignment_and_images_included_in_r²SCAN_eV": 0.47, "reference_sites_in_r²SCAN": [{"share": 0.25, "neighbours": "6 O at 2.18 Å", "Bader_charge_e": 1.94, "shift_from_the_mean_eV": -0.04}, {"is_this_atom's": true, "share": 0.75, "neighbours": "6 O at 2.13 to 2.23 Å", "Bader_charge_e": 1.93, "shift_from_the_mean_eV": 0.01}]}, {"line": "O 1s", "atom": "O4", "which": "of the O at and around the defect, the one with the largest initial-state shift, which is on or near a site of its own, 1.6 Å from the nearest part of the defect", "neighbours_in_r²SCAN": "1 P at 1.59 Å and 3 In at 2.37 to 2.44 Å", "Bader_charge_in_r²SCAN_e": -1.48, "against": "the line of O in the perfect crystal", "shift_eV": {"r²SCAN": 2.3, "HSE06": 2.31, "PBEsol": 2.1}, "agreement_between_methods": "The three methods agree on the sign. They span 0.21 eV, or 9% of their mean size.", "parts_in_r²SCAN_eV": {"initial_state": 1.64, "screening": 0.66}, "alignment_and_images_included_in_r²SCAN_eV": 0.51, "reference_sites_in_r²SCAN": [{"neighbours": "4 In at 2.13 to 2.23 Å", "Bader_charge_e": -1.29}]}], "structure_in_r²SCAN": {"shape": "One P lies 0.43 Å from a 6-fold site of In, with 4 O at 1.56 to 1.59 Å. The site of In that holds P is of kind 2 of 2, which has 6 O at 2.13 to 2.23 Å in the perfect crystal.", "largest_force_eV_per_Å": 0.03, "nearest_and_most_shifted_atoms": {"columns": "atom, x, y and z (Å from the defect's middle), Bader charge (e), and initial-state shift (eV; In 3d and O 1s) from its own site in the perfect crystal, or for one of the defect's own atoms from its reference", "rows": ["P1 0.000 0.000 0.000 +3.68 –", "O2 -0.771 -0.938 -0.975 -1.50 +1.16", "O3 -0.772 0.938 0.975 -1.50 +1.16", "O4 0.975 -0.861 0.912 -1.48 +1.64", "O5 0.975 0.862 -0.912 -1.48 +1.64", "O6 -1.789 1.656 -1.439 -1.25 +0.01", "O7 -1.790 -1.655 1.440 -1.25 +0.01", "In8 -0.141 -2.239 2.591 +1.94 +0.54", "In9 -0.141 2.241 -2.591 +1.94 +0.54", "In10 2.450 -0.016 -2.560 +1.94 +0.83", "In11 2.451 0.018 2.561 +1.94 +0.83", "In12 2.489 -2.589 0.319 +1.94 +0.72", "In13 2.489 2.591 -0.318 +1.94 +0.73", "In14 -2.638 -2.518 -0.222 +1.93 +0.68", "In15 -2.637 2.520 0.223 +1.93 +0.68", "In16 -2.678 -0.127 2.536 +1.91 +0.80", "In17 -0.028 -2.887 -2.523 +1.91 +1.00", "In18 -0.027 2.890 2.525 +1.91 +1.00", "O19 -1.264 -3.922 -1.110 -1.26 +0.94", "O20 -1.263 3.923 1.110 -1.26 +0.94"]}, "primitive_cell_Å": ["5.0785 5.0785 5.0785", "5.0785 -5.0785 -5.0785", "-5.0785 5.0785 -5.0785"], "supercell_matrix": [[-1, 1, 0], [-1, -1, -2], [-1, -2, -1]], "nearest_image_Å": 14.4}, "run_times": ["r²SCAN relaxation in VASP, with core levels and a triplet's single point (160 atoms): 1,763 s on 16 vCPUs (AMD EPYC).", "r²SCAN relaxation of the perfect cell in VASP, with core levels and Bader charges (160 atoms): 545 s on 16 vCPUs (AMD EPYC).", "r²SCAN single point in VASP, and its Bader charges in critic2, 2 runs (160 atoms): 436 to 965 s each on 16 vCPUs (AMD EPYC, Intel Xeon).", "r²SCAN single points without a core hole and with each, in VASP, from a semilocal warm-up, 3 runs (160 atoms): 1,473 to 2,514 s each on 16 vCPUs (AMD EPYC, Intel Xeon).", "HSE06 single point without a core hole, in VASP, from a semilocal warm-up, 2 runs (160 atoms): 1,614 to 2,111 s each on 16 vCPUs (AMD EPYC, Intel Xeon).", "HSE06 single point with a core hole, in VASP, from a semilocal warm-up, 6 runs (160 atoms): 1,408 to 2,764 s each on 16 vCPUs (AMD EPYC, Intel Xeon).", "PBEsol single points without a core hole and with each, in VASP, from a semilocal warm-up, 3 runs (160 atoms): 446 to 1,328 s each on 16 vCPUs (AMD EPYC).", "PBEsol single point without a core hole, in VASP, from a semilocal warm-up (160 atoms): 215 s on 16 vCPUs (AMD EPYC)."]}